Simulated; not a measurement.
{"material": "amorphous SiO₂/largely crystalline HfO₂ with an oxide layer of 50% Pa and 50% Ta, at 3.6×10¹⁴ cations/cm²", "family": "thinner and thicker dipole layers between amorphous silica and largely crystalline hafnia", "design": {"dopant": "Ta", "codopant": "Pa", "share": 50, "cations": 4}, "added_cations_1e14_per_cm2": {"Pa": 1.81, "Ta": 1.81}, "method": "Learned potentials made this structure. NEP89 quenched the two films, and PET-MAD relaxed them, and then, with every mass set to 25 u, melted the middle of the stack at 5000 K, held it at 3200 K for 4.5 ps, cooled it to 1400 K in 9 ps and then to 100 K, and relaxed it. r²SCAN at 500 eV (PAW, Γ point, dipole correction) then relaxed it for up to 12 steps, towards 0.12 eV/Å. Atoms tagged 0 stayed where the potentials put them, and those tagged 2 moved as one body. The undoped stacks' and crystalline oxides' values were calculated beforehand in the DFT code, with the same PAW files. A threshold shift is the vacuum step of a blank, which is the same stack with a layer of HfO₂, less this stack's. The blank's layer has as many cations as this one. What HSE06 adds to the blank is taken from a blank with eight. No cell was tested for whether bonds still join the silica to the hafnia.", "check_against_measurements": "At this dose the method failed its check. With La, Al and Y, mean shifts from the blank were 0.165 V off, where predicting no shift gives 0.166, though the three came out in the measured order. From the stack with no layer, which wasn't the check's zero, they were 0.05 V off. The measured values were interpolated or scaled from other doses, and the other elements and quantities are unchecked at this one. No measured shift was compared for Pa. Measured with Ta alone, in other stacks: about +0.1 V from a cap of unknown dose (Sato et al., VLSI Symposium 2008).", "limits": "There is no silicon channel, gate metal or fixed charge, and the layer was put at the interface by hand. The potentials have no explicit long-range electrostatics. PET-MAD's energies favour large dipoles more than r²SCAN's do, so it probably exaggerates differences between layers. The slab's free faces can set its gap. The melt's height is fixed by an assumed volume for each oxide, which the added thickness mostly repeats.", "note": "This is one small glass. Its step scatters from glass to glass by 0.6 to 1.2 V, depending on the layer, so only the mean of many is a prediction. A state's shares are as the DFT code divides it among the atoms, and another division would give other shares.", "zero_of_the_shifts": "The blank only adds HfO₂ to HfO₂, which should shift nothing, yet its vacuum step lies 0.21 ± 0.05 V from that of the stack with no layer, for an unknown cause. So the zero of these shifts is unsure by about that much, and those from the blank were mostly more negative than the measured ones.", "threshold_shift_of_all_cells_V": {"mean": -0.216, "standard_error": 0.064, "cells": 125, "mean_from_the_stack_with_no_layer": -0.003}, "r2SCAN": {"vacuum_step_hafnia_less_silica_eV": -1.609, "slab_gap_eV": 3.266, "highest_filled_state_shares": {"Si": 0.01, "O": 0.72, "Hf": 0.01, "Ta": 0.01, "Pa": 0.26}, "lowest_empty_state_shares": {"Si": 0.0, "O": 0.14, "Hf": 0.04, "Ta": 0.0, "Pa": 0.81}, "threshold_shift_V": -0.212, "largest_force_left_eV_per_angstrom": 0.484, "dopants": {"Pa": {"effective_coordination_number": 3.81, "oxygen_bond_angstrom": 2.061, "share_of_its_oxygens_on_Si": 0.11, "share_of_its_oxygens_on_Hf": 0.67}, "Ta": {"effective_coordination_number": 5.7, "oxygen_bond_angstrom": 1.972, "share_of_its_oxygens_on_Si": 0.17, "share_of_its_oxygens_on_Hf": 0.75}}, "Si_O_Si_bridges": 43, "oxygens_on_one_Si": 10, "O_O_bonds": 0}, "structure_from_the_learned_potentials": {"cell_angstrom": [10.5, 10.5, 28.0], "elements": "Si Si Si O O O O O Si O O O O O O O O O Si O Si O O O Si O O O O O Si O Si O O Si Si O Si Si Si O O O Si O O O Si O O Si O Si Si O O O O O O O O Si O O O Si Si O Si Si Hf O O Hf Hf O Hf O O O O O O Hf O Hf O Hf Hf O O Hf Hf O O O O Hf O O Hf O O O O Hf Hf Hf O Hf O O O O O Hf O O O O O Hf O Hf Hf O Hf O O O Hf O Hf O O O O O Hf O O O Ta O O Pa O Pa O Ta O O O O O O", "tags": "10100011001001011011010010101011010110001111011001101101000110010101100012212221222112122222121212221112112111221111212111212122111122222121112111111111111111", "positions_angstrom": [[4.359, 8.876, 11.106], [5.356, 6.507, 5.882], [5.535, 1.668, 9.262], [4.18, 5.397, 5.721], [1.628, 4.806, 5.649], [1.114, 8.47, 7.816], [4.636, 2.558, 10.269], [9.07, 5.492, 14.683], [8.049, 5.33, 6.093], [6.78, 2.412, 8.546], [1.303, 5.068, 14.559], [6.089, 2.103, 6.03], [2.906, 4.525, 7.945], [2.776, 3.812, 11.736], [0.042, 10.028, 6.017], [5.378, 4.197, 12.245], [3.652, 7.666, 11.929], [6.75, 5.894, 5.288], [3.048, 5.585, 9.143], [5.31, 9.792, 12.014], [1.043, 8.726, 6.223], [5.228, 8.227, 9.871], [2.514, 9.02, 5.664], [9.442, 9.755, 8.35], [0.386, 1.9, 9.487], [4.476, 9.098, 7.568], [3.15, 9.881, 10.635], [7.927, 3.803, 6.602], [8.24, 9.492, 16.643], [8.487, 1.21, 6.799], [9.125, 3.797, 10.775], [1.378, 3.167, 9.559], [0.017, 8.71, 8.973], [0.031, 4.115, 11.6], [3.513, 2.834, 6.008], [10.397, 5.031, 15.408], [6.634, 3.33, 12.811], [0.571, 7.324, 5.563], [4.574, 1.642, 6.381], [4.758, 7.742, 8.402], [2.761, 4.782, 15.344], [7.921, 3.634, 11.83], [6.379, 0.641, 10.236], [6.601, 0.846, 15.462], [0.358, 5.767, 6.002], [9.41, 2.39, 9.98], [0.981, 0.921, 10.636], [5.62, 6.753, 7.464], [9.351, 6.058, 8.528], [1.77, 5.622, 10.186], [8.927, 4.944, 9.643], [4.083, 9.208, 5.987], [4.309, 5.133, 10.055], [1.452, 4.143, 10.838], [9.804, 0.37, 7.221], [9.631, 7.41, 9.304], [4.896, 7.964, 5.262], [0.142, 5.61, 7.623], [4.504, 1.344, 7.986], [6.171, 1.778, 12.632], [9.826, 8.63, 14.862], [0.369, 1.413, 7.926], [4.37, 0.25, 5.563], [4.307, 3.897, 11.101], [9.456, 5.36, 5.267], [0.744, 8.925, 10.386], [3.315, 7.041, 8.568], [1.618, 10.043, 11.168], [6.509, 0.365, 11.871], [8.207, 6.273, 7.414], [3.06, 4.377, 6.322], [7.349, 2.369, 7.01], [4.814, 10.372, 15.327], [9.911, 5.176, 22.681], [6.414, 7.983, 22.737], [8.222, 10.368, 18.531], [1.165, 9.134, 22.306], [9.913, 10.426, 22.682], [8.162, 3.884, 22.31], [9.688, 3.909, 18.629], [1.163, 7.665, 20.915], [1.161, 5.14, 20.723], [2.912, 5.177, 22.677], [2.913, 0.5, 15.323], [4.563, 8.718, 16.583], [2.913, 1.301, 21.207], [1.056, 1.112, 17.05], [8.165, 9.134, 22.31], [6.41, 2.734, 22.738], [6.412, 1.298, 21.212], [1.162, 3.885, 22.305], [8.161, 2.413, 20.924], [3.665, 5.719, 14.345], [2.914, 6.551, 21.207], [8.189, 5.381, 18.593], [4.671, 10.39, 20.724], [6.624, 1.291, 18.964], [2.914, 7.987, 22.732], [4.668, 5.141, 20.725], [4.663, 3.884, 22.307], [2.928, 6.12, 19.132], [1.029, 9.049, 16.777], [1.137, 10.125, 18.582], [8.164, 7.664, 20.921], [2.542, 8.095, 14.644], [6.33, 6.079, 19.105], [8.162, 5.137, 20.727], [9.69, 8.005, 16.834], [8.477, 10.226, 14.668], [1.203, 9.902, 14.916], [4.666, 7.665, 20.919], [9.911, 1.298, 21.21], [6.561, 9.148, 18.8], [3.074, 3.222, 15.462], [7.777, 10.316, 12.74], [4.643, 3.326, 17.82], [8.162, 10.388, 20.727], [6.421, 2.175, 17.19], [6.412, 5.175, 22.684], [9.81, 9.066, 18.642], [2.797, 5.401, 16.855], [0.073, 6.854, 12.526], [1.161, 10.39, 20.723], [7.228, 5.384, 15.472], [9.916, 7.986, 22.733], [2.962, 2.052, 17.129], [4.667, 9.134, 22.308], [1.161, 2.413, 20.916], [1.181, 5.301, 18.461], [8.47, 1.606, 17.183], [1.573, 3.361, 18.054], [9.955, 6.401, 19.079], [6.414, 6.548, 21.211], [4.664, 2.415, 20.918], [9.912, 6.549, 21.209], [6.413, 10.424, 22.686], [2.914, 10.427, 22.676], [10.22, 3.502, 15.946], [2.911, 2.737, 22.731], [10.143, 0.67, 14.659], [4.594, 5.272, 18.292], [2.839, 0.955, 18.986], [9.913, 2.736, 22.735], [2.722, 8.853, 18.898], [4.65, 7.26, 15.115], [5.144, 8.832, 14.205], [7.215, 4.093, 17.22], [1.834, 7.107, 12.894], [5.335, 6.11, 16.585], [4.594, 9.489, 18.677], [10.004, 1.093, 19.092], [10.175, 2.455, 17.533], [0.234, 6.029, 16.681], [4.71, 0.865, 17.165], [1.493, 9.68, 12.753], [6.261, 6.663, 14.348], [8.152, 6.6, 16.986], [6.851, 3.724, 14.354]]}, "structure_after_r2SCAN": {"cell_angstrom": [10.5, 10.5, 28.0], "elements": "Si Si Si O O O O O Si O O O O O O O O O Si O Si O O O Si O O O O O Si O Si O O Si Si O Si Si Si O O O Si O O O Si O O Si O Si Si O O O O O O O O Si O O O Si Si O Si Si Hf O O Hf Hf O Hf O O O O O O Hf O Hf O Hf Hf O O Hf Hf O O O O Hf O O Hf O O O O Hf Hf Hf O Hf O O O O O Hf O O O O O Hf O Hf Hf O Hf O O O Hf O Hf O O O O O Hf O O O Ta O O Pa O Pa O Ta O O O O O O", "tags": "10100011001001011011010010101011010110001111011001101101000110010101100012212221222112122222121212221112112111221111212111212122111122222121112111111111111111", "positions_angstrom": [[4.321, 8.918, 10.962], [5.356, 6.507, 5.882], [5.505, 1.684, 9.223], [4.18, 5.397, 5.721], [1.628, 4.806, 5.649], [1.114, 8.47, 7.816], [4.642, 2.544, 10.264], [9.322, 5.31, 14.112], [8.049, 5.33, 6.093], [6.78, 2.412, 8.546], [1.589, 5.057, 14.041], [6.089, 2.103, 6.03], [2.906, 4.525, 7.945], [2.721, 3.769, 11.663], [0.042, 10.028, 6.017], [5.323, 4.03, 12.296], [3.493, 7.708, 11.577], [6.75, 5.894, 5.288], [3.058, 5.581, 9.151], [5.25, 9.728, 12.077], [1.043, 8.726, 6.223], [5.308, 8.277, 9.826], [2.514, 9.02, 5.664], [9.442, 9.755, 8.35], [0.367, 1.958, 9.452], [4.476, 9.098, 7.568], [3.248, 10.039, 10.431], [7.927, 3.803, 6.602], [8.728, 9.397, 16.169], [8.487, 1.21, 6.799], [9.086, 3.76, 10.746], [1.262, 3.281, 9.482], [0.017, 8.71, 8.973], [-0.025, 4.079, 11.582], [3.513, 2.834, 6.008], [10.671, 4.917, 14.853], [6.597, 3.161, 12.774], [0.571, 7.324, 5.563], [4.574, 1.642, 6.381], [4.758, 7.742, 8.402], [3.077, 4.876, 14.808], [7.86, 3.509, 11.79], [6.253, 0.543, 10.126], [7.111, 0.708, 14.968], [0.358, 5.767, 6.002], [9.364, 2.354, 9.948], [1.072, 1.067, 10.601], [5.62, 6.753, 7.464], [9.351, 6.058, 8.528], [1.762, 5.627, 10.126], [8.892, 4.933, 9.635], [4.083, 9.208, 5.987], [4.322, 5.119, 10.076], [1.394, 4.2, 10.806], [9.804, 0.37, 7.221], [9.648, 7.404, 9.32], [4.896, 7.964, 5.262], [0.142, 5.61, 7.623], [4.504, 1.344, 7.986], [6.106, 1.588, 12.628], [10.444, 8.518, 14.399], [0.369, 1.413, 7.926], [4.37, 0.25, 5.563], [4.261, 3.867, 11.101], [9.456, 5.36, 5.267], [0.758, 9.087, 10.329], [3.315, 7.041, 8.568], [1.727, 10.17, 11.012], [6.505, 0.262, 11.703], [8.207, 6.273, 7.414], [3.06, 4.377, 6.322], [7.349, 2.369, 7.01], [5.214, 10.378, 14.624], [10.325, 5.249, 22.122], [6.828, 8.056, 22.177], [8.576, 10.366, 18.006], [1.578, 9.207, 21.746], [10.327, 10.498, 22.123], [8.576, 3.956, 21.751], [10.12, 3.989, 18.085], [1.577, 7.737, 20.356], [1.575, 5.212, 20.164], [3.325, 5.249, 22.118], [3.292, 0.658, 14.774], [4.972, 8.941, 16.095], [3.327, 1.373, 20.648], [1.427, 1.092, 16.434], [8.579, 9.206, 21.751], [6.824, 2.806, 22.178], [6.826, 1.37, 20.653], [1.576, 3.957, 21.746], [8.574, 2.485, 20.364], [3.877, 5.958, 13.915], [3.327, 6.623, 20.648], [8.589, 5.448, 18.041], [5.085, 10.462, 20.165], [6.89, 1.228, 18.353], [3.328, 8.059, 22.173], [5.082, 5.213, 20.166], [5.077, 3.956, 21.748], [3.311, 6.147, 18.594], [1.493, 9.01, 16.314], [1.624, 10.124, 18.068], [8.577, 7.736, 20.362], [3.464, 8.462, 14.193], [6.747, 6.109, 18.57], [8.576, 5.209, 20.168], [10.157, 7.963, 16.469], [8.668, 9.987, 14.176], [1.433, 10.257, 14.654], [5.079, 7.737, 20.36], [10.324, 1.37, 20.65], [6.988, 9.122, 18.275], [3.471, 3.337, 14.843], [7.925, 10.247, 12.266], [5.03, 3.425, 17.219], [8.576, 10.46, 20.168], [6.867, 2.252, 16.435], [6.826, 5.247, 22.125], [10.257, 9.146, 18.176], [3.061, 5.423, 16.344], [0.478, 6.803, 12.101], [1.575, 10.462, 20.164], [7.54, 5.397, 15.014], [10.33, 8.058, 22.174], [3.38, 2.149, 16.455], [5.08, 9.207, 21.748], [1.574, 2.486, 20.356], [1.57, 5.297, 17.896], [8.824, 1.648, 16.739], [1.929, 3.338, 17.476], [10.374, 6.528, 18.456], [6.828, 6.62, 20.652], [5.077, 2.487, 20.358], [10.326, 6.621, 20.649], [6.827, 10.497, 22.126], [3.328, 10.499, 22.116], [10.557, 3.394, 15.376], [3.325, 2.809, 22.172], [10.2, 0.64, 14.273], [4.992, 5.324, 17.82], [3.301, 1.032, 18.346], [10.327, 2.808, 22.175], [3.249, 8.969, 18.409], [5.15, 7.376, 14.652], [6.383, 8.77, 14.146], [7.634, 4.151, 16.765], [1.913, 7.422, 13.02], [5.676, 6.253, 16.126], [5.079, 9.829, 18.053], [10.454, 1.157, 18.557], [10.565, 2.473, 17.052], [0.499, 5.937, 16.114], [5.147, 1.043, 16.37], [1.708, 9.849, 12.608], [6.463, 6.34, 13.721], [8.502, 6.637, 16.404], [6.889, 3.449, 14.371]]}, "run_times": ["melt and quench of 2 cells with the learned potential PET-MAD, 64 runs (158 atoms): 1,996 to 6,061 s each on 4 vCPUs (AMD EPYC, Intel Xeon).", "r²SCAN relaxation, 128 runs (158 atoms): 222 to 3,724 s each on 16 vCPUs (AMD EPYC, Intel Xeon).", "HSE06 single point, 4 runs (158 atoms): 370 to 707 s each on 16 vCPUs (AMD EPYC, Intel Xeon)."]}